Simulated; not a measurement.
{"formula": "La2Cu6Si3", "space_group": "P-62m", "property": "band gap", "method": {"name": "HSE06, without phonons or spin–orbit coupling", "program": "dft", "known_error": "In our tests HSE06 closed several narrow gaps, of up to 0.3 eV, and an optical one of 0.75 eV. A zero can also be false where the real crystal has a lower symmetry."}, "values": {"band_gap_eV": 0.0}, "structure": {"cell": {"a": 7.306, "c": 4.091}, "sites": [["La", "2c", "1/3", "2/3", 0], ["Cu", "3f", 0.1925, 0, 0], ["Cu", "3g", 0.6997, 0, 0.5], ["Si", "3g", 0.3512, 0, 0.5]], "relaxed_in": "r²SCAN", "starting_structure": "a calculated one from the Alexandria database"}, "ground_state": {"method": "r²SCAN", "program": "dft", "energy_above_hull_meV_per_atom": 116, "band_gap_eV": 0.0, "magnetic_order": "none"}, "run_times": {"this_property": ["HSE06 single point with band energies (11 atoms, 112 k-points, bands at 10 k-points): 45 s on 16 vCPUs (AMD EPYC)."]}}